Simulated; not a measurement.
{"formula": "YAuSnSe3", "space_group": "Pnma", "property": "refractive index and optical absorption", "method": {"name": "r²SCAN+rVV10 by independent particles, moved to HSE06's gap, without excitons, local fields, phonons or spin–orbit coupling", "program": "dft", "known_error": "In our tests on 54 crystals with direct gaps over 1.2 eV, it missed the refractive index measured below the gap by 3% on average, while Abbe numbers were about a quarter too high, and absorption near the edge was often only half the measured."}, "notes": ["If p, d or f levels of Au form a band edge, spin–orbit coupling mixes them, which can brighten a weak or forbidden transition, though not one that parity forbids."], "caution": "The crystal's structure or ground state is in some doubt; see the notes after the results.", "structure": {"cell": {"a": 10.211, "b": 4.11, "c": 15.021}, "sites": [["Y", "4c", 0.1735, 0.25, 0.0326], ["Au", "4c", 0.1961, 0.25, 0.3473], ["Sn", "4c", 0.502, 0.25, 0.7951], ["Se", "4c", 0.144, 0.25, 0.5049], ["Se", "4c", 0.3099, 0.25, 0.2049], ["Se", "4c", 0.4915, 0.25, 0.6107]], "relaxed_in": "r²SCAN+rVV10", "starting_structure": "a calculated one from the Open Quantum Materials Database"}, "values": {"refractive_index_at_long_wavelengths": 3.31, "electronic_permittivity": 11.0, "refractive_index_at_589_nm": 4.16, "refractive_index_at_589_nm_by_polarisation": {"along a": 4.42, "along b": 4.01, "along c": 4.06}, "birefringence_at_long_wavelengths": 0.127, "birefringence_at_589_nm": 0.411, "abbe_number": null, "onset_of_direct_absorption_at_1_per_μm_eV": 1.58, "onset_above_band_gap_eV": 1.07, "onset_of_direct_absorption_at_10_per_μm_eV": 1.82, "direct_absorption_at_589_nm_per_μm": 18, "efficiency_of_an_ideal_solar_cell_0.5_μm_thick_by_direct_absorption_percent": 6.0}, "ground_state": {"method": "r²SCAN+rVV10", "program": "dft", "energy_above_hull_meV_per_atom": 43, "magnetic_order": "none"}, "notes_on_the_results": {"notes": ["Every transition is moved up by 0.29 eV, which makes the least direct gap 1.26 eV, as in HSE06. The band gap in HSE06 is 0.51 eV, and without phonons nothing is absorbed between the two.", "The transition across r²SCAN+rVV10's least direct gap, at Γ, is forbidden or nearly so: its Kane energy 2|p|²/m is under 0.01 eV. The first transition at that point whose mean Kane energy is 1 eV or more lies 0.33 eV higher.", "Direct absorption that is under 1 per μm, but can still matter in a thick piece, begins at the least direct gap of 1.26 eV.", "The polarisations' onsets lie close together: their spread, from where one reaches 1 per μm to where all do, is 0.07 eV.", "Up to 8 eV, the mean ε₂, smoothed by 0.1 eV, has a peak of 12 at 3.1 eV.", "Light of 589 nm lies above the direct gap, so the index there is the real part of a complex one, which we haven't tested and which can change fast with the wavelength. The mean index doesn't rise from 656 nm to 486, where it is 4.12 and 3.68, so it has no Abbe number.", "Sunlight (AM1.5G) offers 66.4 mA/cm² above the band gap of 0.51 eV, of which a film 500 nm thick on a mirror, with no reflection at its front, absorbs 27.8 by direct transitions. With only the radiative loss of a perfect absorber with that gap, a film's efficiency would be 6.0%. With so indirect a gap a real film also absorbs with a phonon's help, as silicon does, and could be far more efficient.", "The onsets share the error of HSE06's gap. In our tests on 27 semiconductors to which it gave under 1 eV, HSE06 missed the measured gap by 0.2 eV on average.", "The remaining notes are on the crystal's structure and ground state.", "The crystal's relaxation moved far from the starting structure.", "In r²SCAN+rVV10, a gap as narrow as this crystal's is often half the real one, or less."]}, "run_times": {"this_property": ["HSE06 single point with band energies (24 atoms, 24 k-points, bands at 5 k-points): 58 s on 32 vCPUs (Intel Xeon).", "r²SCAN+rVV10 single point with independent-particle optics (24 atoms, 60 k-points, 30-point k-mesh for the optics, 318 bands, k·p interpolation between the k-points): 68 s on 16 vCPUs (AMD EPYC).", "r²SCAN+rVV10 single point with independent-particle optics (24 atoms, 60 k-points, 1 k-point for the optics, 57 empty bands): 45 s on 16 vCPUs (AMD EPYC).", "Together these used 61 vCPU-minutes."]}}